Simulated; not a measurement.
{"formula": "C12H12EuNaO12", "space_group": "C222_1", "property": "Mössbauer parameters", "of": {"nucleus": "151Eu"}, "method": {"name": "r²SCAN+rVV10", "program": "dft", "known_error": "In our tests its isomer shifts missed 26 measured ones by 1.3 mm/s on average, of a range of 14."}, "notes": ["The parameters are for atoms at rest. Velocities are for the γ ray of 21.54 keV. The coupling is eQVzz, for the ground level's tabulated quadrupole moment Q of +903 mb (Stone, IAEA, INDC(NDS)-0833, 2021).", "The isomer shift is against EuF₃, from the density at the nucleus by a straight line that is fitted to the measured shifts of 26 sites. It spreads the shifts of Eu(II) about half as widely again as they are measured. For Eu(III) it has held only in oxides and a fluoride. Beside Cl and Br, r²SCAN left that ion partly divalent, and its shift 4 mm/s too low. We haven't compared this nucleus's calculated couplings with measured ones.", "Spin–orbit coupling is left out, which can move the gradients at and beside Eu. In our tests it moved some heavy elements' by next to nothing, and Bi's in Bi₂Se₃ by over half.", "The gradients are those of the magnetic state, whose order, uneven filling of the orbitals or slight distortion can give a site a gradient or an asymmetry that the structure's symmetry forbids.", "The line was fitted to shifts from −13.6 to +0.8 mm/s, so one outside that range may be further off.", "The remaining notes are on the crystal's structure and ground state.", "r²SCAN puts Eu's filled 4f levels too high, which narrows the gap of a compound of divalent Eu or closes it, and its volume can be 5% too small. It also binds trivalent Eu too weakly, by about 0.6 eV for each Eu atom beyond its usual error, in our test against measurement.", "Beside the open 4f shell of trivalent Ce, Eu or Yb, the gap in r²SCAN+rVV10 usually opens at the 4f levels, and was 4 to 8 times too narrow in our tests on five oxides.", "r²SCAN+rVV10 can choose the wrong magnetic order, or give one to a crystal that really has none."], "caution": "The crystal's structure or ground state is in some doubt; see the notes after the results.", "structure": {"cell": {"a": 6.805, "b": 30.416, "c": 7.496}, "sites": [["Na", "4b", 0, 0.1404, 0.25], ["Eu", "4b", 0, 0.6944, 0.25], ["H", "8c", 0.1203, 0.1045, 0.5978], ["H", "8c", 0.1124, 0.3478, 0.3769], ["H", "8c", 0.107, 0.1002, 0.9134], ["H", "8c", 0.2227, 0.2886, 0.23], ["H", "8c", 0.1865, 0.0494, 0.2256], ["H", "8c", 0.1866, 0.0324, 0.7763], ["C", "4b", 0, 0.4136, 0.25], ["C", "4b", 0, 0.4627, 0.25], ["C", "4b", 0, 0.554, 0.25], ["C", "4b", 0, 0.6027, 0.25], ["C", "8c", 0.0909, 0.2847, 0.3118], ["C", "8c", 0.1044, 0.2417, 0.4141], ["C", "8c", 0.1769, 0.4857, 0.2642], ["C", "8c", 0.1774, 0.4688, 0.7366], ["O", "8c", 0.012, 0.1012, 0.5151], ["O", "8c", 0.0396, 0.241, 0.5699], ["O", "8c", 0.0774, 0.3194, 0.4376], ["O", "8c", 0.1598, 0.3935, 0.281], ["O", "8c", 0.1611, 0.3764, 0.739], ["O", "8c", 0.1776, 0.2089, 0.3347]], "relaxed_in": "r²SCAN+rVV10", "starting_structure": "a measured one from the Crystallography Open Database"}, "values": {"sites": {"Eu": {"isomer_shift_mm_per_s": 1.5, "quadrupole_coupling_mm_per_s": null}}}, "ground_state": {"method": "r²SCAN+rVV10", "program": "dft", "energy_above_hull_meV_per_atom": 141, "magnetic_order": "ferromagnetic", "kind_of_order_is_decided_in_this_method": false}, "notes_on_the_results": {"notes": ["At Eu the calculation gives a quadrupole coupling eQVzz of ±4.95 mm/s, from Vzz = ±3.94 and η = 0.97, with Vzz in 10²¹ V/m².", "No quadrupole coupling is given as a value, since the f shell isn't half full, and this calculation can't be relied on for which of its orbitals are filled.", "No hyperfine field is given, since in our tests at Eu and Gd its contact part was 3 to 8 times the whole measured field.", "The remaining notes are on the crystal's structure and ground state.", "Its Eu has a moment of about 6 μB, which marks it as trivalent, or nearly so. The real trivalent ion has no moment in its ground state, since its orbital moment, which is left out here, cancels its spin. r²SCAN+rVV10 also puts its one empty majority-spin 4f level at or just above the Fermi level, which closes any real gap or makes it far too narrow.", "The magnetic order is undecided, since the lowest states are too close to rank with confidence."]}, "run_times": {"this_property": ["r²SCAN+rVV10 single point with electric field gradients (76 atoms, 48 k-points, spin-polarised): 4.4 min on 16 vCPUs (AMD EPYC)."]}}